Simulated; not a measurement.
{"material": "amorphous Sc₀.₆Mg₀.₄O₁.₃ on 4H-SiC", "family": "amorphous insulators on GaN and silicon carbide", "design": {"channel": "4H-SiC", "host": "Sc", "guest": "Mg", "share": 0.4, "nitrogen": 0}, "what": "one periodic stack of amorphous Sc₀.₆Mg₀.₄O₁.₃ and 4H-SiC(0001), with two interfaces", "formula": "Mg19Sc28C120H24O73Si120", "method": "Quenched from the melt with the learned potential PET-MAD, and partly relaxed in r²SCAN with the channel's inner planes held. The barriers use this stack's line-up, HSE06 edges for the channel, and dielectric-dependent PBE0 edges for the vibrating glass. The channel is two mirrored halves, whose backs are capped with hydrogen and face each other across a gap.", "check_against_measurements": {"summary": "Barriers for holes were compared with 18 photoemission values from three groups, mostly of simple oxides on GaN. A change of insulator within one group's values was 0.63 eV off, against 1.03 eV for predicting no change, but among the metal oxides alone it was hardly better than predicting no change. Barriers for electrons failed the same check (1.6 eV off, no better than no change), and oxynitrides, the interface's own dipole and the other properties are unchecked.", "properties": {"barrier for holes": {"bar": "missed, with an error in a change of 0.63 eV, where 0.5 was allowed and predicting no change gives 1.03", "least_change_taken_as_resolved": "0.65 eV"}}, "failed": {"barrier for electrons": "an error in a change of 1.63 eV, against a bar of 0.50 and 1.60 for predicting no change"}}, "known_limit": "Against 12 measured cases on GaN and SiC, ten of this method's conduction edges were within about 0.8 eV, as often high as low. MgO's was about 3 eV too low, and that of an oxide of Al and Ti 1.5 eV too high. So a change in the barrier for electrons between insulators was no better than predicting none.", "caveats": ["By our own rule, a cell is partly crystallised if its cations' strongest Bragg peak is over half a perfect crystal's. Glassy ones have 0.15 to 0.4 of it, and some lie between.", "The hybrid's gaps of these glasses can miss those of real films by about 2 eV either way. Silica's is 9.9 eV against a measured 8.9 (Afanas'ev and Stesmans, 2000), and MgO's barriers on GaN are 2.3 eV for holes and 0.1 for electrons, against a measured 1.2 and 2.8 (Supardan and colleagues, 2019)."], "quench_ps": 14.4, "partly_crystallised": false, "strongest_bragg_peak_of_the_cations": 0.278, "barriers_ev": {"electrons": 0.68, "holes": 2.236}, "r2scan_gap_at_one_k_point_ev": 2.803, "largest_force_left_ev_angstrom": 0.118, "structure_from_learned_potential": {"lattice_angstrom": [[9.228, 5.328, 0.0], [-9.228, 5.328, 0.0], [0.0, 0.0, 46.33]], "sites_fractional": [["Si", 0.9996, 0.5056, 0.5903], ["Si", 0.1645, 0.8366, 0.5915], ["Si", 0.9958, 0.0011, 0.5919], ["Si", 0.167, 0.3359, 0.5895], ["Si", 0.333, 0.6706, 0.5923], ["Si", 0.3314, 0.1697, 0.5908], ["Si", 0.4983, 0.5047, 0.5915], ["Si", 0.664, 0.8388, 0.5932], ["Si", 0.5015, 0.0049, 0.5929], ["Si", 0.6636, 0.3362, 0.5925], ["Si", 0.8319, 0.67, 0.5918], ["Si", 0.8314, 0.1709, 0.5909], ["C", 0.1668, 0.6709, 0.578], ["C", 0.3334, 0.0028, 0.5786], ["C", 0.1637, 0.1665, 0.5776], ["C", 0.3331, 0.5038, 0.5775], ["C", 0.4997, 0.8376, 0.5786], ["C", 0.4984, 0.3372, 0.578], ["C", 0.6659, 0.672, 0.579], ["C", 0.8306, 0.0027, 0.5785], ["C", 0.6659, 0.1713, 0.578], ["C", 0.831, 0.5027, 0.5783], ["C", 0.9975, 0.8355, 0.5779], ["C", 0.9994, 0.3372, 0.5778], ["Si", 0.167, 0.6677, 0.5372], ["Si", 0.3336, 0.0003, 0.5375], ["Si", 0.166, 0.1662, 0.5369], ["Si", 0.3337, 0.5009, 0.537], ["Si", 0.5002, 0.8342, 0.5377], ["Si", 0.4998, 0.334, 0.5373], ["Si", 0.6665, 0.6679, 0.5376], ["Si", 0.8324, 0.9999, 0.5374], ["Si", 0.6662, 0.1673, 0.5373], ["Si", 0.8326, 0.5003, 0.5373], ["Si", 0.9994, 0.8336, 0.5372], ["Si", 0.9996, 0.3339, 0.5369], ["C", 0.1667, 0.5, 0.5237], ["C", 0.3333, 0.8333, 0.5237], ["C", 0.1667, 1.0, 0.5237], ["C", 0.3333, 0.3333, 0.5237], ["C", 0.5, 0.6667, 0.5237], ["C", 0.5, 0.1667, 0.5237], ["C", 0.6667, 0.5, 0.5237], ["C", 0.8333, 0.8333, 0.5237], ["C", 0.6667, 1.0, 0.5237], ["C", 0.8333, 0.3333, 0.5237], ["C", 0.0, 0.6667, 0.5237], ["C", 0.0, 0.1667, 0.5237], ["Si", 0.1667, 0.5, 0.4828], ["Si", 0.3333, 0.8333, 0.4828], ["Si", 0.1667, 1.0, 0.4828], ["Si", 0.3333, 0.3333, 0.4828], ["Si", 0.5, 0.6667, 0.4828], ["Si", 0.5, 0.1667, 0.4828], ["Si", 0.6667, 0.5, 0.4828], ["Si", 0.8333, 0.8333, 0.4828], ["Si", 0.6667, 1.0, 0.4828], ["Si", 0.8333, 0.3333, 0.4828], ["Si", 0.0, 0.6667, 0.4828], ["Si", 0.0, 0.1667, 0.4828], ["C", 0.1667, 0.6667, 0.4692], ["C", 0.3333, 0.0, 0.4692], ["C", 0.1667, 0.1667, 0.4692], ["C", 0.3333, 0.5, 0.4692], ["C", 0.5, 0.8333, 0.4692], ["C", 0.5, 0.3333, 0.4692], ["C", 0.6667, 0.6667, 0.4692], ["C", 0.8333, 0.0, 0.4692], ["C", 0.6667, 0.1667, 0.4692], ["C", 0.8333, 0.5, 0.4692], ["C", 0.0, 0.8333, 0.4692], ["C", 0.0, 0.3333, 0.4692], ["Si", 0.1667, 0.6667, 0.4284], ["Si", 0.3333, 0.0, 0.4284], ["Si", 0.1667, 0.1667, 0.4284], ["Si", 0.3333, 0.5, 0.4284], ["Si", 0.5, 0.8333, 0.4284], ["Si", 0.5, 0.3333, 0.4284], ["Si", 0.6667, 0.6667, 0.4284], ["Si", 0.8333, 0.0, 0.4284], ["Si", 0.6667, 0.1667, 0.4284], ["Si", 0.8333, 0.5, 0.4284], ["Si", 0.0, 0.8333, 0.4284], ["Si", 0.0, 0.3333, 0.4284], ["C", 1.0, 0.5, 0.415], ["C", 0.1667, 0.8333, 0.415], ["C", 0.0, 0.0, 0.415], ["C", 0.1667, 0.3333, 0.415], ["C", 0.3333, 0.6667, 0.415], ["C", 0.3333, 0.1667, 0.415], ["C", 0.5, 0.5, 0.415], ["C", 0.6667, 0.8333, 0.415], ["C", 0.5, 1.0, 0.415], ["C", 0.6667, 0.3333, 0.415], ["C", 0.8333, 0.6667, 0.415], ["C", 0.8333, 0.1667, 0.415], ["Si", 1.0, 0.5, 0.3741], ["Si", 0.1667, 0.8333, 0.3741], ["Si", 0.0, 0.0, 0.3741], ["Si", 0.1667, 0.3333, 0.3741], ["Si", 0.3333, 0.6667, 0.3741], ["Si", 0.3333, 0.1667, 0.3741], ["Si", 0.5, 0.5, 0.3741], ["Si", 0.6667, 0.8333, 0.3741], ["Si", 0.5, 1.0, 0.3741], ["Si", 0.6667, 0.3333, 0.3741], ["Si", 0.8333, 0.6667, 0.3741], ["Si", 0.8333, 0.1667, 0.3741], ["C", 0.1667, 0.6667, 0.3605], ["C", 0.3333, 0.0, 0.3605], ["C", 0.1667, 0.1667, 0.3605], ["C", 0.3333, 0.5, 0.3605], ["C", 0.5, 0.8333, 0.3605], ["C", 0.5, 0.3333, 0.3605], ["C", 0.6667, 0.6667, 0.3605], ["C", 0.8333, 0.0, 0.3605], ["C", 0.6667, 0.1667, 0.3605], ["C", 0.8333, 0.5, 0.3605], ["C", 0.0, 0.8333, 0.3605], ["C", 0.0, 0.3333, 0.3605], ["H", 0.1667, 0.6667, 0.3374], ["H", 0.3333, 0.0, 0.3374], ["H", 0.1667, 0.1667, 0.3374], ["H", 0.3333, 0.5, 0.3374], ["H", 0.5, 0.8333, 0.3374], ["H", 0.5, 0.3333, 0.3374], ["H", 0.6667, 0.6667, 0.3374], ["H", 0.8333, 0.0, 0.3374], ["H", 0.6667, 0.1667, 0.3374], ["H", 0.8333, 0.5, 0.3374], ["H", 0.0, 0.8333, 0.3374], ["H", 0.0, 0.3333, 0.3374], ["Si", 0.0015, 0.5015, 0.0], ["Si", 0.1698, 0.8358, 0.001], ["Si", 0.0023, 0.0021, 0.0005], ["Si", 0.1713, 0.337, 0.9997], ["Si", 0.3395, 0.6677, 0.9995], ["Si", 0.3378, 0.1682, 0.9993], ["Si", 0.5017, 0.4994, 0.9986], ["Si", 0.6695, 0.8344, 0.9978], ["Si", 0.5041, 0.9993, 0.0001], ["Si", 0.6695, 0.3344, 0.0001], ["Si", 0.8351, 0.6671, 0.9992], ["Si", 0.8365, 0.1671, 0.0013], ["C", 0.1706, 0.6682, 0.013], ["C", 0.3367, 0.0012, 0.0134], ["C", 0.1701, 0.1688, 0.0129], ["C", 0.3367, 0.5011, 0.0132], ["C", 0.503, 0.8335, 0.0134], ["C", 0.5028, 0.3343, 0.0133], ["C", 0.6683, 0.6667, 0.0123], ["C", 0.8357, 0.0002, 0.0136], ["C", 0.6693, 0.1676, 0.0136], ["C", 0.835, 0.5012, 0.0135], ["C", 0.0018, 0.8347, 0.0133], ["C", 0.0035, 0.3354, 0.0135], ["Si", 0.1676, 0.667, 0.0542], ["Si", 0.3341, 0.0003, 0.0543], ["Si", 0.1673, 0.1672, 0.0541], ["Si", 0.3341, 0.5003, 0.0541], ["Si", 0.5005, 0.8331, 0.0541], ["Si", 0.5005, 0.3337, 0.0541], ["Si", 0.6667, 0.6666, 0.0535], ["Si", 0.8334, 0.9995, 0.0543], ["Si", 0.6669, 0.1668, 0.0544], ["Si", 0.8333, 0.5002, 0.0543], ["Si", 0.9999, 0.8334, 0.0543], ["Si", 0.0008, 0.3338, 0.0544], ["C", 0.1667, 0.5, 0.0678], ["C", 0.3333, 0.8333, 0.0678], ["C", 0.1667, 1.0, 0.0678], ["C", 0.3333, 0.3333, 0.0678], ["C", 0.5, 0.6667, 0.0678], ["C", 0.5, 0.1667, 0.0678], ["C", 0.6667, 0.5, 0.0678], ["C", 0.8333, 0.8333, 0.0678], ["C", 0.6667, 1.0, 0.0678], ["C", 0.8333, 0.3333, 0.0678], ["C", 0.0, 0.6667, 0.0678], ["C", 0.0, 0.1667, 0.0678], ["Si", 0.1667, 0.5, 0.1087], ["Si", 0.3333, 0.8333, 0.1087], ["Si", 0.1667, 1.0, 0.1087], ["Si", 0.3333, 0.3333, 0.1087], ["Si", 0.5, 0.6667, 0.1087], ["Si", 0.5, 0.1667, 0.1087], ["Si", 0.6667, 0.5, 0.1087], ["Si", 0.8333, 0.8333, 0.1087], ["Si", 0.6667, 1.0, 0.1087], ["Si", 0.8333, 0.3333, 0.1087], ["Si", 0.0, 0.6667, 0.1087], ["Si", 0.0, 0.1667, 0.1087], ["C", 0.1667, 0.6667, 0.1223], ["C", 0.3333, 0.0, 0.1223], ["C", 0.1667, 0.1667, 0.1223], ["C", 0.3333, 0.5, 0.1223], ["C", 0.5, 0.8333, 0.1223], ["C", 0.5, 0.3333, 0.1223], ["C", 0.6667, 0.6667, 0.1223], ["C", 0.8333, 0.0, 0.1223], ["C", 0.6667, 0.1667, 0.1223], ["C", 0.8333, 0.5, 0.1223], ["C", 0.0, 0.8333, 0.1223], ["C", 0.0, 0.3333, 0.1223], ["Si", 0.1667, 0.6667, 0.163], ["Si", 0.3333, 0.0, 0.163], ["Si", 0.1667, 0.1667, 0.163], ["Si", 0.3333, 0.5, 0.163], ["Si", 0.5, 0.8333, 0.163], ["Si", 0.5, 0.3333, 0.163], ["Si", 0.6667, 0.6667, 0.163], ["Si", 0.8333, 0.0, 0.163], ["Si", 0.6667, 0.1667, 0.163], ["Si", 0.8333, 0.5, 0.163], ["Si", 0.0, 0.8333, 0.163], ["Si", 0.0, 0.3333, 0.163], ["C", 1.0, 0.5, 0.1765], ["C", 0.1667, 0.8333, 0.1765], ["C", 0.0, 0.0, 0.1765], ["C", 0.1667, 0.3333, 0.1765], ["C", 0.3333, 0.6667, 0.1765], ["C", 0.3333, 0.1667, 0.1765], ["C", 0.5, 0.5, 0.1765], ["C", 0.6667, 0.8333, 0.1765], ["C", 0.5, 1.0, 0.1765], ["C", 0.6667, 0.3333, 0.1765], ["C", 0.8333, 0.6667, 0.1765], ["C", 0.8333, 0.1667, 0.1765], ["Si", 1.0, 0.5, 0.2174], ["Si", 0.1667, 0.8333, 0.2174], ["Si", 0.0, 0.0, 0.2174], ["Si", 0.1667, 0.3333, 0.2174], ["Si", 0.3333, 0.6667, 0.2174], ["Si", 0.3333, 0.1667, 0.2174], ["Si", 0.5, 0.5, 0.2174], ["Si", 0.6667, 0.8333, 0.2174], ["Si", 0.5, 1.0, 0.2174], ["Si", 0.6667, 0.3333, 0.2174], ["Si", 0.8333, 0.6667, 0.2174], ["Si", 0.8333, 0.1667, 0.2174], ["C", 0.1667, 0.6667, 0.231], ["C", 0.3333, 0.0, 0.231], ["C", 0.1667, 0.1667, 0.231], ["C", 0.3333, 0.5, 0.231], ["C", 0.5, 0.8333, 0.231], ["C", 0.5, 0.3333, 0.231], ["C", 0.6667, 0.6667, 0.231], ["C", 0.8333, 0.0, 0.231], ["C", 0.6667, 0.1667, 0.231], ["C", 0.8333, 0.5, 0.231], ["C", 0.0, 0.8333, 0.231], ["C", 0.0, 0.3333, 0.231], ["H", 0.1667, 0.6667, 0.2541], ["H", 0.3333, 0.0, 0.2541], ["H", 0.1667, 0.1667, 0.2541], ["H", 0.3333, 0.5, 0.2541], ["H", 0.5, 0.8333, 0.2541], ["H", 0.5, 0.3333, 0.2541], ["H", 0.6667, 0.6667, 0.2541], ["H", 0.8333, 0.0, 0.2541], ["H", 0.6667, 0.1667, 0.2541], ["H", 0.8333, 0.5, 0.2541], ["H", 0.0, 0.8333, 0.2541], ["H", 0.0, 0.3333, 0.2541], ["Sc", 0.1683, 0.7511, 0.7665], ["Mg", 0.5048, 0.8408, 0.7631], ["Mg", 0.177, 0.8302, 0.8921], ["O", 0.3472, 0.166, 0.9641], ["O", 0.3728, 0.3584, 0.9082], ["Mg", 0.3226, 0.34, 0.6478], ["Sc", 0.213, 0.1812, 0.8885], ["O", 0.334, 0.8313, 0.9173], ["Mg", 0.599, 0.2974, 0.7069], ["O", 0.4878, 0.4837, 0.9634], ["O", 0.6746, 0.8354, 0.7526], ["O", 0.9938, 0.839, 0.6738], ["O", 0.1591, 0.9875, 0.909], ["O", 0.9908, 0.618, 0.7435], ["Sc", 0.3024, 0.5731, 0.7162], ["O", 0.8493, 0.6712, 0.9637], ["O", 0.339, 0.6711, 0.627], ["O", 0.6627, 0.8465, 0.6296], ["O", 0.7638, 0.3206, 0.7315], ["O", 0.9042, 0.8347, 0.7308], ["O", 0.309, 0.5562, 0.8456], ["Sc", 0.342, 0.6674, 0.882], ["O", 0.4294, 0.2505, 0.7337], ["O", 0.6067, 0.2028, 0.8571], ["O", 0.8368, 0.1797, 0.6265], ["O", 0.4566, 0.5317, 0.7293], ["O", 0.3274, 0.1732, 0.6266], ["Sc", 0.0085, 0.3431, 0.6455], ["O", 0.1447, 0.6769, 0.8094], ["Sc", 0.3987, 0.9326, 0.7026], ["O", 0.299, 0.6745, 0.755], ["Mg", 0.6806, 0.0457, 0.6532], ["Sc", 0.0503, 0.7971, 0.713], ["O", 0.6614, 0.6808, 0.6781], ["Sc", 0.9374, 0.4719, 0.7069], ["O", 0.9039, 0.1339, 0.7402], ["Sc", 0.0072, 0.1757, 0.9434], ["Sc", 0.6757, 0.6883, 0.7258], ["O", 0.0202, 0.687, 0.9168], ["Mg", 0.3407, 0.4952, 0.9364], ["O", 0.444, 0.809, 0.803], ["Sc", 0.171, 0.6556, 0.9401], ["O", 0.3683, 0.4514, 0.7943], ["O", 0.2385, 0.903, 0.7337], ["Mg", 0.0122, 0.1814, 0.7019], ["O", 0.05, 0.21, 0.9021], ["Mg", 0.7485, 0.3715, 0.883], ["O", 0.26, 0.9563, 0.791], ["O", 0.4913, 0.3359, 0.6759], ["O", 0.8401, 0.3307, 0.9163], ["Mg", 0.5299, 0.8297, 0.9357], ["O", 0.669, 0.8396, 0.9635], ["O", 0.5174, 0.0209, 0.6278], ["Mg", 0.4859, 0.1609, 0.6515], ["Mg", 0.8415, 0.5042, 0.9385], ["Mg", 0.08, 0.275, 0.766], ["O", 0.491, 0.6624, 0.9056], ["Mg", 0.3962, 0.0856, 0.7595], ["O", 0.6003, 0.1215, 0.6859], ["Sc", 0.6606, 0.5045, 0.6546], ["O", 0.6741, 0.3358, 0.9643], ["O", 0.7876, 0.4264, 0.8035], ["O", 0.8283, 0.6648, 0.6278], ["O", 0.6809, 0.5427, 0.7528], ["O", 0.8418, 0.1681, 0.9656], ["Mg", 0.2299, 0.1223, 0.8061], ["Sc", 0.0058, 0.8384, 0.9404], ["Sc", 0.5988, 0.3282, 0.8257], ["O", 0.1662, 0.333, 0.6248], ["O", 0.5627, 0.4604, 0.8495], ["Sc", 0.5111, 0.0377, 0.885], ["O", 0.3289, 0.8634, 0.8639], ["Sc", 0.1625, 0.014, 0.6539], ["O", 0.5297, 0.0135, 0.7413], ["O", 0.8064, 0.0165, 0.6829], ["O", 0.0003, 0.5082, 0.6263], ["Sc", 0.4786, 0.413, 0.7645], ["O", 0.1757, 0.3489, 0.7278], ["O", 0.8138, 0.5089, 0.6809], ["O", 0.002, 0.5106, 0.9649], ["O", 0.1917, 0.5292, 0.9099], ["O", 0.4957, 0.5081, 0.6275], ["O", 0.0045, 0.0056, 0.9641], ["Sc", 0.8242, 0.8672, 0.6594], ["Sc", 0.7258, 0.1155, 0.7202], ["Sc", 0.2877, 0.5796, 0.8009], ["O", 0.0793, 0.4081, 0.7946], ["Sc", 0.5068, 0.3347, 0.937], ["O", 0.1713, 0.8413, 0.9646], ["Mg", 0.3464, 0.0025, 0.9426], ["O", 0.3251, 0.4826, 0.6772], ["O", 0.5091, 0.0009, 0.9647], ["Sc", 0.3312, 0.3228, 0.7057], ["Sc", 0.0066, 0.6709, 0.6527], ["O", 0.9878, 0.9933, 0.6272], ["O", 0.4536, 0.2438, 0.7928], ["O", 0.1712, 0.3386, 0.9638], ["O", 0.6417, 0.0076, 0.9095], ["Mg", 0.0108, 0.3718, 0.8927], ["Mg", 0.3675, 0.4106, 0.8364], ["O", 0.6502, 0.3383, 0.6277], ["Sc", 0.6867, 0.1651, 0.9384], ["O", 0.9347, 0.4366, 0.8614], ["Mg", 0.5596, 0.53, 0.8892], ["O", 0.6795, 0.471, 0.9105], ["O", 0.4996, 0.1557, 0.9169], ["Sc", 0.3203, 0.8655, 0.8212], ["O", 0.9593, 0.3207, 0.6863], ["O", 0.4321, 0.7677, 0.693], ["O", 0.1043, 0.6574, 0.6894], ["O", 0.2491, 0.1995, 0.8461], ["O", 0.3157, 0.0073, 0.6754], ["O", 0.1504, 0.8352, 0.6267], ["Mg", 0.8062, 0.4694, 0.7626], ["O", 0.0695, 0.097, 0.7819], ["Sc", 0.8922, 0.9621, 0.7597], ["Sc", 0.4665, 0.6711, 0.6578], ["Sc", 0.9758, 0.473, 0.8208], ["O", 0.3416, 0.6617, 0.9636], ["O", 0.1692, 0.1793, 0.6787]]}, "structure_after_r2scan": {"lattice_angstrom": [[9.228, 5.328, 0.0], [-9.228, 5.328, 0.0], [0.0, 0.0, 46.33]], "sites_fractional": [["Si", 0.9987, 0.5023, 0.5903], ["Si", 0.1641, 0.8339, 0.5912], ["Si", 0.9949, 0.9983, 0.5919], ["Si", 0.1668, 0.3331, 0.5897], ["Si", 0.3321, 0.6675, 0.5924], ["Si", 0.3308, 0.1668, 0.5907], ["Si", 0.4974, 0.5016, 0.5915], ["Si", 0.663, 0.8355, 0.5932], ["Si", 0.5007, 0.0018, 0.5927], ["Si", 0.6625, 0.3329, 0.5923], ["Si", 0.8311, 0.6668, 0.5918], ["Si", 0.8306, 0.168, 0.591], ["C", 0.1661, 0.6681, 0.5781], ["C", 0.3328, 0.0004, 0.5785], ["C", 0.1632, 0.1644, 0.5777], ["C", 0.3324, 0.5013, 0.5776], ["C", 0.4985, 0.8346, 0.5787], ["C", 0.4976, 0.3347, 0.578], ["C", 0.6651, 0.6692, 0.5792], ["C", 0.8299, 0.0003, 0.5786], ["C", 0.6652, 0.1686, 0.5781], ["C", 0.8304, 0.5001, 0.5783], ["C", 0.9967, 0.833, 0.5779], ["C", 0.999, 0.3346, 0.5779], ["Si", 0.1668, 0.6669, 0.5373], ["Si", 0.3335, 0.9997, 0.5375], ["Si", 0.1659, 0.1656, 0.537], ["Si", 0.3335, 0.5002, 0.5371], ["Si", 0.4999, 0.8334, 0.5377], ["Si", 0.4995, 0.3334, 0.5373], ["Si", 0.6664, 0.6672, 0.5377], ["Si", 0.8322, 0.9993, 0.5375], ["Si", 0.6662, 0.1667, 0.5374], ["Si", 0.8326, 0.4997, 0.5373], ["Si", 0.9992, 0.833, 0.5373], ["Si", 0.9996, 0.3333, 0.537], ["C", 0.1667, 0.5, 0.5237], ["C", 0.3333, 0.8333, 0.5237], ["C", 0.1667, 1.0, 0.5237], ["C", 0.3333, 0.3333, 0.5237], ["C", 0.5, 0.6667, 0.5237], ["C", 0.5, 0.1667, 0.5237], ["C", 0.6667, 0.5, 0.5237], ["C", 0.8333, 0.8333, 0.5237], ["C", 0.6667, 1.0, 0.5237], ["C", 0.8333, 0.3333, 0.5237], ["C", 0.0, 0.6667, 0.5237], ["C", 0.0, 0.1667, 0.5237], ["Si", 0.1667, 0.5, 0.4828], ["Si", 0.3333, 0.8333, 0.4828], ["Si", 0.1667, 1.0, 0.4828], ["Si", 0.3333, 0.3333, 0.4828], ["Si", 0.5, 0.6667, 0.4828], ["Si", 0.5, 0.1667, 0.4828], ["Si", 0.6667, 0.5, 0.4828], ["Si", 0.8333, 0.8333, 0.4828], ["Si", 0.6667, 1.0, 0.4828], ["Si", 0.8333, 0.3333, 0.4828], ["Si", 0.0, 0.6667, 0.4828], ["Si", 0.0, 0.1667, 0.4828], ["C", 0.1667, 0.6667, 0.4692], ["C", 0.3333, 0.0, 0.4692], ["C", 0.1667, 0.1667, 0.4692], ["C", 0.3333, 0.5, 0.4692], ["C", 0.5, 0.8333, 0.4692], ["C", 0.5, 0.3333, 0.4692], ["C", 0.6667, 0.6667, 0.4692], ["C", 0.8333, 0.0, 0.4692], ["C", 0.6667, 0.1667, 0.4692], ["C", 0.8333, 0.5, 0.4692], ["C", 0.0, 0.8333, 0.4692], ["C", 0.0, 0.3333, 0.4692], ["Si", 0.1667, 0.6667, 0.4284], ["Si", 0.3333, 0.0, 0.4284], ["Si", 0.1667, 0.1667, 0.4284], ["Si", 0.3333, 0.5, 0.4284], ["Si", 0.5, 0.8333, 0.4284], ["Si", 0.5, 0.3333, 0.4284], ["Si", 0.6667, 0.6667, 0.4284], ["Si", 0.8333, 0.0, 0.4284], ["Si", 0.6667, 0.1667, 0.4284], ["Si", 0.8333, 0.5, 0.4284], ["Si", 0.0, 0.8333, 0.4284], ["Si", 0.0, 0.3333, 0.4284], ["C", 1.0, 0.5, 0.415], ["C", 0.1667, 0.8333, 0.415], ["C", 0.0, 0.0, 0.415], ["C", 0.1667, 0.3333, 0.415], ["C", 0.3333, 0.6667, 0.415], ["C", 0.3333, 0.1667, 0.415], ["C", 0.5, 0.5, 0.415], ["C", 0.6667, 0.8333, 0.415], ["C", 0.5, 1.0, 0.415], ["C", 0.6667, 0.3333, 0.415], ["C", 0.8333, 0.6667, 0.415], ["C", 0.8333, 0.1667, 0.415], ["Si", 1.0, 0.5, 0.3741], ["Si", 0.1667, 0.8333, 0.3741], ["Si", 0.0, 0.0, 0.3741], ["Si", 0.1667, 0.3333, 0.3741], ["Si", 0.3333, 0.6667, 0.3741], ["Si", 0.3333, 0.1667, 0.3741], ["Si", 0.5, 0.5, 0.3741], ["Si", 0.6667, 0.8333, 0.3741], ["Si", 0.5, 1.0, 0.3741], ["Si", 0.6667, 0.3333, 0.3741], ["Si", 0.8333, 0.6667, 0.3741], ["Si", 0.8333, 0.1667, 0.3741], ["C", 0.1667, 0.6667, 0.3605], ["C", 0.3333, 0.0, 0.3605], ["C", 0.1667, 0.1667, 0.3605], ["C", 0.3333, 0.5, 0.3605], ["C", 0.5, 0.8333, 0.3605], ["C", 0.5, 0.3333, 0.3605], ["C", 0.6667, 0.6667, 0.3605], ["C", 0.8333, 0.0, 0.3605], ["C", 0.6667, 0.1667, 0.3605], ["C", 0.8333, 0.5, 0.3605], ["C", 0.0, 0.8333, 0.3605], ["C", 0.0, 0.3333, 0.3605], ["H", 0.1667, 0.6667, 0.3374], ["H", 0.3333, 0.0, 0.3374], ["H", 0.1667, 0.1667, 0.3374], ["H", 0.3333, 0.5, 0.3374], ["H", 0.5, 0.8333, 0.3374], ["H", 0.5, 0.3333, 0.3374], ["H", 0.6667, 0.6667, 0.3374], ["H", 0.8333, 0.0, 0.3374], ["H", 0.6667, 0.1667, 0.3374], ["H", 0.8333, 0.5, 0.3374], ["H", 0.0, 0.8333, 0.3374], ["H", 0.0, 0.3333, 0.3374], ["Si", 1.0, 0.4989, 0.0002], ["Si", 0.1686, 0.8331, 0.0011], ["Si", 0.001, 0.9996, 0.0006], ["Si", 0.1695, 0.3342, 0.9998], ["Si", 0.3379, 0.6652, 0.9996], ["Si", 0.3362, 0.1656, 0.9994], ["Si", 0.5003, 0.4969, 0.9987], ["Si", 0.668, 0.8321, 0.998], ["Si", 0.502, 0.9966, 0.0003], ["Si", 0.6682, 0.332, 0.0003], ["Si", 0.8334, 0.6644, 0.9994], ["Si", 0.835, 0.1646, 0.0014], ["C", 0.1695, 0.6659, 0.013], ["C", 0.3352, 0.9991, 0.0136], ["C", 0.169, 0.1666, 0.0129], ["C", 0.3354, 0.499, 0.0132], ["C", 0.5017, 0.8314, 0.0134], ["C", 0.5017, 0.3322, 0.0133], ["C", 0.6671, 0.6647, 0.0123], ["C", 0.8345, 0.9979, 0.0137], ["C", 0.668, 0.1654, 0.0136], ["C", 0.8339, 0.4989, 0.0136], ["C", 0.0008, 0.8325, 0.0133], ["C", 0.0022, 0.3333, 0.0135], ["Si", 0.1674, 0.6664, 0.0542], ["Si", 0.3336, 0.9997, 0.0543], ["Si", 0.1671, 0.1667, 0.0541], ["Si", 0.3337, 0.4997, 0.0541], ["Si", 0.5001, 0.8324, 0.054], ["Si", 0.5002, 0.3332, 0.0541], ["Si", 0.6663, 0.666, 0.0535], ["Si", 0.8331, 0.9989, 0.0543], ["Si", 0.6666, 0.1662, 0.0544], ["Si", 0.8329, 0.4996, 0.0542], ["Si", 0.9996, 0.833, 0.0543], ["Si", 0.0004, 0.3333, 0.0543], ["C", 0.1667, 0.5, 0.0678], ["C", 0.3333, 0.8333, 0.0678], ["C", 0.1667, 1.0, 0.0678], ["C", 0.3333, 0.3333, 0.0678], ["C", 0.5, 0.6667, 0.0678], ["C", 0.5, 0.1667, 0.0678], ["C", 0.6667, 0.5, 0.0678], ["C", 0.8333, 0.8333, 0.0678], ["C", 0.6667, 1.0, 0.0678], ["C", 0.8333, 0.3333, 0.0678], ["C", 0.0, 0.6667, 0.0678], ["C", 0.0, 0.1667, 0.0678], ["Si", 0.1667, 0.5, 0.1087], ["Si", 0.3333, 0.8333, 0.1087], ["Si", 0.1667, 1.0, 0.1087], ["Si", 0.3333, 0.3333, 0.1087], ["Si", 0.5, 0.6667, 0.1087], ["Si", 0.5, 0.1667, 0.1087], ["Si", 0.6667, 0.5, 0.1087], ["Si", 0.8333, 0.8333, 0.1087], ["Si", 0.6667, 1.0, 0.1087], ["Si", 0.8333, 0.3333, 0.1087], ["Si", 0.0, 0.6667, 0.1087], ["Si", 0.0, 0.1667, 0.1087], ["C", 0.1667, 0.6667, 0.1223], ["C", 0.3333, 0.0, 0.1223], ["C", 0.1667, 0.1667, 0.1223], ["C", 0.3333, 0.5, 0.1223], ["C", 0.5, 0.8333, 0.1223], ["C", 0.5, 0.3333, 0.1223], ["C", 0.6667, 0.6667, 0.1223], ["C", 0.8333, 0.0, 0.1223], ["C", 0.6667, 0.1667, 0.1223], ["C", 0.8333, 0.5, 0.1223], ["C", 0.0, 0.8333, 0.1223], ["C", 0.0, 0.3333, 0.1223], ["Si", 0.1667, 0.6667, 0.163], ["Si", 0.3333, 0.0, 0.163], ["Si", 0.1667, 0.1667, 0.163], ["Si", 0.3333, 0.5, 0.163], ["Si", 0.5, 0.8333, 0.163], ["Si", 0.5, 0.3333, 0.163], ["Si", 0.6667, 0.6667, 0.163], ["Si", 0.8333, 0.0, 0.163], ["Si", 0.6667, 0.1667, 0.163], ["Si", 0.8333, 0.5, 0.163], ["Si", 0.0, 0.8333, 0.163], ["Si", 0.0, 0.3333, 0.163], ["C", 1.0, 0.5, 0.1765], ["C", 0.1667, 0.8333, 0.1765], ["C", 0.0, 0.0, 0.1765], ["C", 0.1667, 0.3333, 0.1765], ["C", 0.3333, 0.6667, 0.1765], ["C", 0.3333, 0.1667, 0.1765], ["C", 0.5, 0.5, 0.1765], ["C", 0.6667, 0.8333, 0.1765], ["C", 0.5, 1.0, 0.1765], ["C", 0.6667, 0.3333, 0.1765], ["C", 0.8333, 0.6667, 0.1765], ["C", 0.8333, 0.1667, 0.1765], ["Si", 1.0, 0.5, 0.2174], ["Si", 0.1667, 0.8333, 0.2174], ["Si", 0.0, 0.0, 0.2174], ["Si", 0.1667, 0.3333, 0.2174], ["Si", 0.3333, 0.6667, 0.2174], ["Si", 0.3333, 0.1667, 0.2174], ["Si", 0.5, 0.5, 0.2174], ["Si", 0.6667, 0.8333, 0.2174], ["Si", 0.5, 1.0, 0.2174], ["Si", 0.6667, 0.3333, 0.2174], ["Si", 0.8333, 0.6667, 0.2174], ["Si", 0.8333, 0.1667, 0.2174], ["C", 0.1667, 0.6667, 0.231], ["C", 0.3333, 0.0, 0.231], ["C", 0.1667, 0.1667, 0.231], ["C", 0.3333, 0.5, 0.231], ["C", 0.5, 0.8333, 0.231], ["C", 0.5, 0.3333, 0.231], ["C", 0.6667, 0.6667, 0.231], ["C", 0.8333, 0.0, 0.231], ["C", 0.6667, 0.1667, 0.231], ["C", 0.8333, 0.5, 0.231], ["C", 0.0, 0.8333, 0.231], ["C", 0.0, 0.3333, 0.231], ["H", 0.1667, 0.6667, 0.2541], ["H", 0.3333, 0.0, 0.2541], ["H", 0.1667, 0.1667, 0.2541], ["H", 0.3333, 0.5, 0.2541], ["H", 0.5, 0.8333, 0.2541], ["H", 0.5, 0.3333, 0.2541], ["H", 0.6667, 0.6667, 0.2541], ["H", 0.8333, 0.0, 0.2541], ["H", 0.6667, 0.1667, 0.2541], ["H", 0.8333, 0.5, 0.2541], ["H", 0.0, 0.8333, 0.2541], ["H", 0.0, 0.3333, 0.2541], ["Sc", 0.1717, 0.741, 0.7662], ["Mg", 0.5081, 0.8304, 0.7636], ["Mg", 0.1728, 0.8235, 0.8921], ["O", 0.3452, 0.1619, 0.9642], ["O", 0.368, 0.3501, 0.9084], ["Mg", 0.3224, 0.3342, 0.6478], ["Sc", 0.2102, 0.1729, 0.8887], ["O", 0.3306, 0.8255, 0.917], ["Mg", 0.6102, 0.2995, 0.7057], ["O", 0.4853, 0.4795, 0.9635], ["O", 0.6766, 0.8239, 0.7526], ["O", 0.9929, 0.834, 0.6735], ["O", 0.1595, 0.9823, 0.9098], ["O", 0.9934, 0.6106, 0.7435], ["Sc", 0.3082, 0.5619, 0.7169], ["O", 0.8478, 0.6669, 0.964], ["O", 0.3363, 0.6645, 0.6272], ["O", 0.6616, 0.842, 0.6297], ["O", 0.7669, 0.312, 0.7317], ["O", 0.9073, 0.8264, 0.7306], ["O", 0.3041, 0.5422, 0.8458], ["Sc", 0.3351, 0.6559, 0.882], ["O", 0.4385, 0.2425, 0.7334], ["O", 0.6031, 0.1909, 0.8576], ["O", 0.8367, 0.1766, 0.6267], ["O", 0.463, 0.5203, 0.7292], ["O", 0.3266, 0.1676, 0.6265], ["Sc", 0.0086, 0.3392, 0.6455], ["O", 0.1451, 0.6658, 0.8091], ["Sc", 0.4029, 0.9268, 0.7024], ["O", 0.3021, 0.663, 0.7554], ["Mg", 0.6793, 0.0391, 0.6525], ["Sc", 0.0565, 0.795, 0.7123], ["O", 0.662, 0.6759, 0.6779], ["Sc", 0.937, 0.4672, 0.7071], ["O", 0.9059, 0.1248, 0.74], ["Sc", 0.0041, 0.1706, 0.9435], ["Sc", 0.6809, 0.6786, 0.7256], ["O", 0.0162, 0.6814, 0.9168], ["Mg", 0.3363, 0.4876, 0.9368], ["O", 0.4456, 0.7946, 0.8036], ["Sc", 0.1678, 0.65, 0.9404], ["O", 0.3661, 0.4369, 0.7939], ["O", 0.2437, 0.8947, 0.7337], ["Mg", 0.0163, 0.179, 0.702], ["O", 0.0471, 0.2011, 0.9021], ["Mg", 0.7441, 0.362, 0.8834], ["O", 0.265, 0.9458, 0.791], ["O", 0.4903, 0.327, 0.6753], ["O", 0.8367, 0.323, 0.9166], ["Mg", 0.5253, 0.8208, 0.9361], ["O", 0.6671, 0.8361, 0.9637], ["O", 0.5155, 0.0152, 0.6277], ["Mg", 0.4847, 0.1541, 0.6513], ["Mg", 0.8388, 0.4986, 0.9387], ["Mg", 0.0828, 0.2639, 0.7662], ["O", 0.4858, 0.6536, 0.9053], ["Mg", 0.4019, 0.0768, 0.7594], ["O", 0.6011, 0.1149, 0.6858], ["Sc", 0.6593, 0.4984, 0.6543], ["O", 0.672, 0.3316, 0.9644], ["O", 0.7878, 0.4144, 0.8037], ["O", 0.8284, 0.6593, 0.6279], ["O", 0.6864, 0.5364, 0.7539], ["O", 0.8399, 0.164, 0.9658], ["Mg", 0.2329, 0.1114, 0.8058], ["Sc", 0.0033, 0.8332, 0.9411], ["Sc", 0.5989, 0.3166, 0.826], ["O", 0.1661, 0.3297, 0.6251], ["O", 0.56, 0.449, 0.8493], ["Sc", 0.5056, 0.0259, 0.8859], ["O", 0.3233, 0.8502, 0.8637], ["Sc", 0.1628, 0.0092, 0.6534], ["O", 0.5336, 0.0027, 0.7417], ["O", 0.8066, 0.0131, 0.6829], ["O", 0.9989, 0.5031, 0.6264], ["Sc", 0.483, 0.4034, 0.7643], ["O", 0.1821, 0.3387, 0.7285], ["O", 0.8001, 0.4941, 0.6831], ["O", 0.0002, 0.5067, 0.965], ["O", 0.1863, 0.5206, 0.9102], ["O", 0.4948, 0.5032, 0.6276], ["O", 0.003, 0.0021, 0.9642], ["Sc", 0.824, 0.8634, 0.6591], ["Sc", 0.7275, 0.1074, 0.7201], ["Sc", 0.287, 0.5663, 0.8009], ["O", 0.0777, 0.3954, 0.7945], ["Sc", 0.5047, 0.3298, 0.9376], ["O", 0.1691, 0.8362, 0.9648], ["Mg", 0.3414, 0.9978, 0.9425], ["O", 0.3284, 0.4752, 0.6777], ["O", 0.5039, 0.9968, 0.9649], ["Sc", 0.335, 0.3112, 0.7058], ["Sc", 0.0083, 0.6693, 0.6516], ["O", 0.9875, 0.9897, 0.6273], ["O", 0.4556, 0.2329, 0.7928], ["O", 0.1674, 0.3333, 0.9638], ["O", 0.6381, 0.9992, 0.9102], ["Mg", 0.0063, 0.3618, 0.893], ["Mg", 0.3649, 0.3976, 0.8362], ["O", 0.6503, 0.3339, 0.6276], ["Sc", 0.6819, 0.1577, 0.9389], ["O", 0.9307, 0.4253, 0.8613], ["Mg", 0.553, 0.5186, 0.889], ["O", 0.6763, 0.4644, 0.9105], ["O", 0.4976, 0.1503, 0.9169], ["Sc", 0.3215, 0.8525, 0.8212], ["O", 0.9683, 0.3218, 0.6867], ["O", 0.4313, 0.7576, 0.6936], ["O", 0.098, 0.6524, 0.6887], ["O", 0.2486, 0.1869, 0.8462], ["O", 0.3125, 0.9985, 0.6759], ["O", 0.151, 0.8319, 0.6265], ["Mg", 0.8095, 0.4601, 0.763], ["O", 0.0723, 0.085, 0.7815], ["Sc", 0.8929, 0.9524, 0.7594], ["Sc", 0.4648, 0.6638, 0.6575], ["Sc", 0.9756, 0.4617, 0.8209], ["O", 0.3394, 0.658, 0.9636], ["O", 0.1703, 0.1726, 0.6788]]}, "definitions": "The barrier for holes is the channel's valence edge less the insulator's, and that for electrons is the insulator's conduction edge less the channel's. By our own rule, the glass's valence edge passes over one filled level for every 20 anions, which in oxides usually puts it 0.2 to 0.7 eV under the highest, and with nitrogen can put it further. Its conduction edge passes over up to as many empty levels that are spread over fewer than ten atoms.", "run_times": ["r²SCAN and HSE06 on the channel's crystal (8 atoms): 8 s on 16 vCPUs (Intel Xeon).", "melt, quench and vibrations of the glass with PET-MAD, 6 runs (115 atoms): 2,374 to 2,617 s each on 4 vCPUs (AMD EPYC).", "r²SCAN relaxation of the glass in the DFT code, 6 runs (115 atoms): 91 to 563 s each on 16 vCPUs (AMD EPYC, Intel Xeon).", "levels of the glass in the DFT code, once with HSE06 and twice with dielectric-dependent PBE0, 6 runs (115 atoms): 310 to 725 s each on 16 vCPUs (AMD EPYC, Intel Xeon).", "melt and quench of the insulator on the channel with PET-MAD, 10 runs (288 atoms): 724 to 2,003 s each on 16 vCPUs (AMD EPYC, Intel Xeon).", "r²SCAN relaxation of the stack in the DFT code, 10 runs (384 atoms): 183 to 628 s each on 16 vCPUs (AMD EPYC, Intel Xeon)."]}